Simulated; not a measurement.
{"formula": "CdMn2Cl6", "space_group": "C2/m", "property": "effective masses", "method": {"name": "r²SCAN+U+rVV10 without spin–orbit coupling or phonons, as the bare bands' conductivity masses, averaged over each edge's carriers at 300 K", "program": "The DFT code and BoltzTraP2 26.3.1", "known_error": "We have no test on magnets, whose masses depend strongly on the functional and the U."}, "notes": ["A carrier's mass is the harmonic mean over directions.", "The distance to the next band is the least at one k-point, among the states within 0.1 eV of the edge.", "The moments are held in their order, which a real crystal may have lost at 300 K. Another order, even of nearly the same energy, can halve or double a heavy mass.", "Values are capped at 50 mₑ. A heavier mass is only rough, and the interpolation's noise can make it far too light.", "These masses can depend strongly on the U, and with the same U two codes differed by a quarter in one of our tests. Real carriers in such a crystal may hop as small polarons, which are left out.", "The remaining notes are on the crystal's structure and ground state.", "In our tests on five chlorides and bromides, the gap in r²SCAN with a U was up to 1.5 eV too narrow.", "r²SCAN+U+rVV10 can choose the wrong magnetic order, or give one to a crystal that really has none."], "caution": "The crystal's structure or ground state is in some doubt; see the notes after the results.", "structure": {"cell": {"a": 15.867, "b": 3.736, "c": 7.261, "beta": 100.49}, "sites": [["Cd", "2a", 0, 0, 0], ["Mn", "4i", 0.332, 0, 0.6649], ["Cl", "4i", 0.1686, 0, 0.0958], ["Cl", "4i", 0.1694, 0, 0.5761], ["Cl", "4i", 0.4954, 0, 0.7452]], "relaxed_in": "r²SCAN+U+rVV10 (U = 1.7 eV on Mn)", "starting_structure": "a calculated one from the Alexandria database"}, "values": {"electron_mass_mₑ": 0.56, "electron_masses_by_direction_mₑ": {"at 15° from the normal to the ab plane": 0.48, "along b": 0.5, "at 15° from a": 0.76}, "electron_mass_within_layers_mₑ": 0.51, "electron_density_of_states_mass_mₑ": 0.54, "effective_density_of_conduction_states_at_300_K_per_cm3": 1e+19, "distance_to_the_next_conduction_band_of_its_spin_eV": 0.08, "hole_mass_mₑ": 2.3, "hole_masses_by_direction_mₑ": {"along b": 0.85, "along c": 8.4, "normal to the bc plane": "over 50"}, "hole_mass_within_layers_mₑ": 1.6, "hole_density_of_states_mass_mₑ": 5.5, "effective_density_of_valence_states_at_300_K_per_cm3": 3.3e+20, "distance_to_the_next_valence_band_of_its_spin_eV": 0.0}, "ground_state": {"method": "r²SCAN+U+rVV10", "program": "dft", "energy_above_hull_meV_per_atom": 3, "magnetic_order": "antiferromagnetic", "kind_of_order_is_decided_in_this_method": false}, "notes_on_the_results": {"notes": ["Holes: 0.85 mₑ along b, 8.39 along c and 2800 normal to the bc plane, with a harmonic mean of 2.33. Within the layers the mass runs from 0.85 mₑ along b to 23.4 at 21° from [101], with a harmonic mean of 1.65. Their density-of-states mass, with all bands and valleys, is 5.54 mₑ. At the edge's own wavevector, the next band of its spin lies 0.12 eV lower. Among the states within 0.1 eV of the edge, that vertical distance falls to zero.", "The magnetic cell is twice as large as the crystal's primitive cell. That folds the bands, so the next band can be the same one, brought from another wavevector.", "The remaining notes are on the crystal's structure and ground state.", "The magnetic order is undecided, since the lowest states are too close to rank with confidence.", "The gap depends on the order: in r²SCAN+U+rVV10 and on the same k-points, another state, with a net moment of 10.0 μB per formula unit, has a gap that is 0.06 eV narrower."]}, "run_times": {"this_property": ["r²SCAN+U+rVV10 single point with band energies, 6 runs (18 atoms, 100 k-points, spin-polarised): from 17 s (bands at 1 k-point) to 82 s (bands at 320 k-points) on 16 vCPUs (Intel Xeon), summing to 5.8 min.", "BoltzTraP2, band interpolation and Boltzmann transport (18 atoms, 16 bands, 518 irreducible k-points): 5 s on 4 vCPUs (AMD EPYC).", "Together these used 94 vCPU-minutes."]}}